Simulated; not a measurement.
{"formula": "Nd3Ga3Ge2O10S3", "space_group": "P-62c", "property": "relaxed structure and ground state", "method": {"name": "rev-vdW-DF2", "program": "VASP 6.6.1", "in_general": "The crystal is relaxed with density functional theory in VASP, a plane-wave PAW code, using rev-vdW-DF2, a nonlocal van der Waals functional, with spin. DFT starts from a learned potential's guess (PET-MAD or PET-OMat) where that lies near the starting structure, and from the starting structure too where the guess goes far. A few collinear magnetic orders are tried wherever a moment survives, and the relaxation keeps the starting symmetry unless such an order lowers it. All this is at 0 K, for perfectly ordered crystals, without zero-point energy, spin–orbit coupling or a Hubbard U. VASP gives the energies, forces and stresses, and our own optimiser moves the atoms and the cell, with the stress corrected for the finite cutoff.", "caveats": ["Holding 4f in the core can leave false steps in formation energy against La and Lu, which keep it in the valence. We haven't measured them in rev-vdW-DF2. A frozen 4f shell overstates the lanthanides' contraction. In our r²SCAN tests against measured cells, insulators' volumes were typically 2% too large with Pr or Nd and 1 to 2% too small with Dy to Tm, against 0.5% too large with Y, La or Lu.", "The starting structure is from Yan et al., Dalton Transactions, 2025, doi:10.1039/d5dt01100k, with one misprinted coordinate corrected.", "Our PAW files hold the 4f electrons of Nd in the core, as those of a trivalent ion, so its 4f moments and levels are left out unless a method treats that shell by name."]}, "notes": ["Nd is calculated as trivalent, with its 4f electrons held in the core, so their moment and levels are left out.", "Holding 4f in the core can leave false steps in formation energy against La and Lu, which keep it in the valence. We haven't measured them in rev-vdW-DF2. A frozen 4f shell overstates the lanthanides' contraction. In our r²SCAN tests against measured cells, insulators' volumes were typically 2% too large with Pr or Nd and 1 to 2% too small with Dy to Tm, against 0.5% too large with Y, La or Lu."], "values": {"volume_Å3_per_atom": 15.42, "density_g_per_cm3": 5.35, "formation_energy_eV_per_atom": -2.239, "band_gap_eV": 3.01, "magnetic_order_without_4f_moments": "none"}, "structure": {"cell": {"a": 10.08, "c": 7.36}, "sites": [["Nd", "6h", 0.033, 0.3866, 0.25], ["Ga", "6g", 0.8081, 0, 0], ["Ge", "4f", "1/3", "2/3", 0.0037], ["O", "2c", "1/3", "2/3", 0.25], ["O", "6g", 0.1798, 0, 0], ["O", "12i", 0.158, 0.5019, 0.5385], ["S", "6h", 0.0223, 0.6892, 0.25]], "relaxed_in": "rev-vdW-DF2", "starting_structure": "a measured one, from a paper's table", "before_relaxation": {"space_group": "P-62c", "cell": {"a": 10.068, "c": 7.38}, "sites": [["Nd", "6h", 0.0252, 0.3821, 0.25], ["Ga", "6g", 0.8088, 0, 0], ["Ge", "4f", "1/3", "2/3", 0.0101], ["O", "2c", "1/3", "2/3", 0.25], ["O", "6g", 0.1778, 0, 0], ["O", "12i", 0.1594, 0.5029, 0.5357], ["S", "6h", 0.0183, 0.6896, 0.25]]}}, "notes_on_the_results": {"notes": ["Relaxed Nd₃Ga₃Ge₂O₁₀S₃: space group P-62c, 42 atoms in the primitive cell, 15.42 Å³ per atom, 5.35 g/cm³", "Neighbours: Nd has 7 O at 2.34 to 2.93 Å and 2 S at 3.11 Å [1 more S at 3.92 Å]. Ga has 2 O at 1.88 Å (114° apart) and 2 S at 2.27 Å [GaO₂S₂ tetrahedron, angles 104 to 114°]. Ge has 4 O (3 at 1.74 and 1 at 1.81 Å) [GeO₄, with angles of 100 and 117°]. O1 has 2 Ge at 1.81 Å (180° apart) and 3 Nd at 2.93 Å. O2 has 2 Ga at 1.88 Å (126° apart) and 2 Nd at 2.67 Å. O3 has 1 Ge at 1.74 Å and 2 Nd at 2.34 and 2.45 Å. S has 2 Ga at 2.27 Å (108° apart) and 2 Nd at 3.11 Å. The shortest Ga–Ga distance is 3.35 Å, Nd–Ge 3.45 Å, Nd–Ga 3.60 Å, Ge–Ge 3.63 Å and Nd–Nd 3.72 Å.", "Formation energy: −2.239 eV per atom, from double hcp Nd (space group P6_3/mmc), α-Ga (space group Cmce), Ge (space group Fd-3m), O₂ molecules and orthorhombic S₈ (space group Fddd).", "Magnetism: no moments survive from a start with parallel spins. Nd's 4f moment is left out, since its 4f electrons are held in the core.", "Band gap (rev-vdW-DF2): 3.01 eV. Whether it is direct is left open, since the calculated cell is nearly 2 copies of a smaller one, whose bands it folds together."]}, "run_times": {"this_calculation": ["The learned potential PET-OMat, first guess at the structure, which DFT may not use (42 atoms): 10 s on 4 vCPUs (Intel Xeon).", "VASP, rev-vdW-DF2 single point, 2 runs (42 atoms): 2.5 min (12 k-points, spin-polarised, light settings) and 6.9 min (36 k-points) on 32 vCPUs.", "The learned potential PET-OMat, finite-difference Hessian to precondition DFT's relaxation (42 atoms): 14 s on 4 vCPUs (AMD EPYC).", "VASP, rev-vdW-DF2 relaxation (42 atoms, 12 k-points, 4 steps): 8.9 min on 32 vCPUs (AMD EPYC).", "VASP, rev-vdW-DF2 single point with band energies (42 atoms, 3×3×3 k-mesh, bands at 37 k-points): 12 min on 32 vCPUs (Intel Xeon).", "Together these used 16 vCPU-hours."]}}